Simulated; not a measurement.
{"step": "H2O2* → OOH* + H*", "face": "Mo(110)", "about": "Part of a network of reactions for the thermal atomic layer deposition of Mo on itself. The slab was cut from the crystal at rev-vdW-DF2's lattice (a = 3.149 Å), and is 6.7 Å thick, with its lowest 50% of atoms held. In rev-vdW-DF2's tests of this slab with Cl, CO and an adatom, a finer k-mesh than the energies' moved an energy of adsorption by up to 0.03 eV (1.5%), a wider cell (where the site was the same) by 0.02 eV (0.8%), and more held layers by 0.02 eV (0.9%), where the percentages are of those energies' mean size. ", "method": "Plane-wave PAW DFT in our DFT code. rev-vdW-DF2 made the structures and vibrations, from starts that learned potentials proposed, and r²SCAN+rVV10, optB88-vdW and RPBE are single points on those structures. optB88-vdW is close kin to rev-vdW-DF2, so their agreement shows little, and RPBE has no dispersion, so it binds large fragments too weakly. A star marks what is adsorbed. Each fragment is alone in its cell on a clean face, where a film that grows is crowded and rough. Energies are electronic, with no zero-point energy unless they say so. The slab is Mo64, with its lowest 32 atoms held, in a cell of 1.12 nm² by 22.5 Å, with a dipole correction. Its k-mesh is 2×2 shifted for structures and 3×3 for energies, which are extrapolated from a Gaussian smearing of 0.2 eV. Each energy had a search for lower electronic states. rev-vdW-DF2's also tested for a magnet, and the other methods have spin only where it found one. Wavenumbers are with the slab held still, so by the reduced mass the stretch of a bond to one of its atoms is too low, by up to about half where that atom is much the lighter. Reactants and products are each at their lowest found, and apart, from runs that aren't among those timed here. Free molecules and solids were relaxed in rev-vdW-DF2 too, in cells and meshes of their own, and each method has one cutoff for them and the slab. Atoms count as bonded within 1.22 times the sum of their covalent radii plus 0.1 Å, and hollows of different stacking aren't told apart.", "search": "The learned potential PET-MAD began 36 scans and 80 guesses with the bonds half made, and refined the lowest, which it also tried at 24 other places. Another learned potential climbed from 32 copies of the lowest tops. DFT tried 4 of the lowest paths, and a lower one may exist. Moves between sites and conformers are taken to be faster than the step. One calculator jumped between all these structures, which is the likely cause of any warning on its trajectory's energy.", "known_errors": ["Against 15 barriers of small molecules on Ru, Rh, Ir and NiAl, derived from measurements (three are those of functionals that match molecular beams, one of them RPBE), the mean absolute error was 0.41 eV (46% of the mean size) in rev-vdW-DF2, 0.50 (55%) in r²SCAN+rVV10, 0.35 (39%) in optB88-vdW and 0.16 (18%) in RPBE. On average rev-vdW-DF2 put the 7 from the gas 0.56 eV (77%) too low, the 5 splittings on the surface 0.29 eV (31%) too low and the 3 recombinations 0.28 eV (22%) too high. In rev-vdW-DF2, 29 differences between them of over 0.2 eV (0.87 on average) were 58% off, and 86% had the right sign. So rev-vdW-DF2 missed our pass mark (0.2 eV and 25%, with differences under 50% off and 85% right in sign). RPBE met it. Trends between faces are barely tested. No measured case had a halogen, a precursor or a large ligand, or was on Mo or a silicide.", "A random 162 steps were searched again on PET-MAD alone, about three times as hard and from another seed. In rev-vdW-DF2 its top was over 0.1 eV lower (about 14% of a typical barrier) in 24, and that much higher in 11. Only 10 of the lower ones were converged saddles that lead to the products, and those were at most 0.5 eV lower.", "As a test of the program alone, VASP made r²SCAN+rVV10 single points on the same structures for 1099 steps of smaller fragments without spin. Its barriers differed from our DFT code's by a mean 0.004 eV (0.6% of their mean size), and by at most 0.03."], "outcome": "On the lowest proposed path DFT couldn't converge this step's saddle, so the barrier is only an estimate, which may be too high or too low. The top is no stationary point: DFT relaxed it with its reacting coordinates held where PET-MAD's path was highest, and with springs on any other bond within the adsorbate that was about to part. ", "in_rev-vdW-DF2": {"apart": {"H*": "H to 3 Mo"}, "at_the_top": {"bonds_to_the_slab_Å": {"O1–Mo(s)": [2.24]}, "own_bonds_Å": {"O1–H2": 0.99, "O1–O3": 1.51, "O3–H4": 1.0}, "bader_charge_e": -0.18, "bader_charges_e": {"O1": -0.67, "H2": 0.56, "O3": -0.57, "H4": 0.5}, "work_function_eV": {"clean": 4.84, "with_it": 4.88}, "d_band_centre_of_the_bonded_atoms_when_clean_eV": -0.21, "largest_move_of_a_slab_atom_Å": 0.09, "wavenumbers_cm-1": "158i 28 76 136 200 278 450 517 1127 1334 3204 3442", "structure_Å": "O1 0.00 0.00 2.32; H2 -0.07 -0.97 2.49; O3 -1.32 0.44 2.91; H4 -1.54 1.17 2.27; Mo(s) 0.12 0.02 0.09"}}, "notes": ["H2O2* has no energy, as it relaxed to 2 OH*.", "OOH* has no energy, as it relaxed to OH* + O*.", "No barrier was sought between the gas and its adsorbed state."], "run_times": ["a search for a fragment's poses with the learned potential PET-MAD (68 atoms): 184 s on 16 vCPUs (AMD EPYC).", "a search for a step's saddles with the learned potential PET-MAD (68 atoms): 1,837 s on 16 vCPUs (AMD EPYC).", "rev-vdW-DF2 search for a saddle and its ends in our DFT code, with the learned potential PET-MAD choosing the steps, 2 runs (68 atoms): 115 to 1,628 s each on 16 vCPUs (AMD EPYC).", "rev-vdW-DF2 relaxation of a slab in our DFT code (64 atoms): 29 s on 16 vCPUs (AMD EPYC).", "rev-vdW-DF2 single point on a slab in our DFT code, with a search for lower electronic states, 3 runs (64 to 68 atoms): 19 to 242 s each on 16 vCPUs (AMD EPYC).", "r²SCAN+rVV10 single point on a slab in our DFT code, with a search for lower electronic states, 2 runs (64 to 68 atoms): 102 to 123 s each on 16 vCPUs (AMD EPYC).", "optB88-vdW single point on a slab in our DFT code, with a search for lower electronic states, 2 runs (64 to 68 atoms): 37 to 39 s each on 16 vCPUs (AMD EPYC).", "RPBE single point on a slab in our DFT code, with a search for lower electronic states, 2 runs (64 to 68 atoms): 32 to 46 s each on 16 vCPUs (AMD EPYC).", "searches for saddles and their ends with a learned potential, and not DFT (68 atoms): 45 s on one shared H100.", "rev-vdW-DF2 force constants of an adsorbate by finite differences in our DFT code (68 atoms): 304 s on 16 vCPUs (AMD EPYC)."]}